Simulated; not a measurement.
{"formula": "Lu(SeO3)F", "space_group": "P2_1/m", "property": "Seebeck coefficient against doping and temperature", "of": {"carriers": "electrons"}, "method": {"name": "Boltzmann equation at a constant relaxation time, on HSE06's bands with spin–orbit coupling, as our own script fitted them to its levels and r²SCAN's", "program": "The DFT code and BoltzTraP2 26.3.1", "known_error": "In our only tests with gaps over 1 eV in r²SCAN, on three oxides and TiCoSb, whose gaps reach 2.2 eV, it fell short of all 14 measured coefficients, typically by a third."}, "notes": ["BoltzTraP2 interpolated the bands from 226 k-points that symmetry leaves distinct, and misses further points near the edges by about 1 meV.", "Each mass is that of one parabolic band with as many electrons and the same conductivity or Seebeck coefficient.", "The values without an axis are for grains of all orientations side by side. In so low a symmetry the axes are the conductivity's principal ones, which are found anew at each doping and temperature.", "While one sign of carrier conducts, the coefficient depends on how the relaxation time changes with energy, and not on its length. The second set of values has scattering in proportion to the density of states, which in doped crystals missed measurements by more, nearly always falling short, and sometimes had the wrong sign.", "The highest power factor is sought among the dopings of 10¹⁷ to 10²¹ per cm³ that give the coefficient the carriers' own sign, and leave the Fermi level within 0.5 eV of the gap.", "Doping only moves the Fermi level in the static crystal's bands, which is crude at 10²¹ per cm³. Phonon drag and polarons are left out, and whether the crystal can be so doped or so heated isn't calculated.", "The remaining notes are on the crystal's structure and ground state.", "The gap in r²SCAN is typically 20 to 30% too narrow, by our tests."], "values": {"net_doping_per_cm3": [1e+18, 1e+19, 1e+20, 1e+21], "seebeck_coefficient_microvolt_per_K": {"300 K": [-566, -369, -182, -54], "600 K": [-657, -459, -265, -101], "900 K": [-711, -513, -317, -139]}, "seebeck_coefficient_with_scattering_by_density_of_states_microvolt_per_K": {"300 K": [-516, -320, -139, -24], "600 K": [-603, -405, -213, -52], "900 K": [-652, -454, -259, -83]}, "seebeck_coefficient_by_axis_microvolt_per_K": {"best conducting": {"300 K": [-563, -366, -180, -54], "600 K": [-657, -459, -266, -107], "900 K": [-717, -519, -324, -151]}, "second": {"300 K": [-565, -368, -181, -52], "600 K": [-654, -456, -262, -94], "900 K": [-704, -506, -309, -127]}, "third": {"300 K": [-576, -378, -190, -57], "600 K": [-665, -467, -272, -101], "900 K": [-713, -515, -318, -133]}}, "conductivity_over_relaxation_time_1e18_per_ohm_m_s": {"300 K": [0.018, 0.18, 1.7, 16], "600 K": [0.017, 0.17, 1.6, 15], "900 K": [0.015, 0.15, 1.5, 13]}, "conductivity_over_relaxation_time_by_axis_1e18_per_ohm_m_s": {"best conducting": {"300 K": [0.023, 0.23, 2.2, 19], "600 K": [0.021, 0.21, 2.1, 19], "900 K": [0.02, 0.2, 1.9, 18]}, "second": {"300 K": [0.022, 0.22, 2.2, 19], "600 K": [0.021, 0.21, 2.0, 18], "900 K": [0.018, 0.18, 1.8, 16]}, "third": {"300 K": [0.0077, 0.077, 0.78, 7.9], "600 K": [0.0078, 0.078, 0.78, 7.4], "900 K": [0.0073, 0.073, 0.73, 6.6]}}, "fermi_level_above_the_conduction_band_bottom_eV": {"300 K": [-0.11, -0.04, 0.03, 0.19], "600 K": [-0.27, -0.15, -0.02, 0.17], "900 K": [-0.45, -0.27, -0.09, 0.15]}, "conductivity_mass_in_electron_masses": {"300 K": [1.6, 1.6, 1.6, 1.8], "600 K": [1.7, 1.7, 1.7, 1.9], "900 K": [1.9, 1.9, 1.9, 2.1]}, "seebeck_mass_in_electron_masses": {"300 K": [1.8, 1.8, 1.8, 1.8], "600 K": [1.8, 1.8, 1.8, 1.8], "900 K": [1.8, 1.8, 1.8, 1.8]}, "highest_power_factor_over_relaxation_time_1e10_W_per_m_K2_s": {"300 K": 6.1, "600 K": 16, "900 K": 26}, "doping_at_that_power_factor_per_cm3": {"300 K": 2e+20, "600 K": 5e+20, "900 K": 8e+20}, "seebeck_coefficient_at_that_power_factor_microvolt_per_K": {"300 K": -136, "600 K": -143, "900 K": -154}, "gap_of_these_bands_eV": 5.4}, "structure": {"cell": {"a": 4.304, "b": 6.89, "c": 6.485, "beta": 95.08}, "sites": [["Lu", "2e", 0.0382, 0.25, 0.129], ["Se", "2e", 0.8181, 0.25, 0.6472], ["O", "2e", 0.0809, 0.25, 0.4732], ["O", "4f", 0.0499, 0.5725, 0.1796], ["F", "2e", 0.5372, 0.25, 0.1368]], "relaxed_in": "r²SCAN", "starting_structure": "a calculated one from the Materials Project"}, "ground_state": {"method": "r²SCAN", "program": "dft", "energy_above_hull_meV_per_atom": 2, "magnetic_order": "none"}, "notes_on_the_results": {"notes": ["The bands are r²SCAN's, corrected by a fit to HSE06's own levels at 41 k-points. Near the edges the fit misses a point that is left out of it by about 5 meV, on average.", "The bands have a gap of 5.40 eV, against a gap of 4.33 eV in r²SCAN with spin–orbit coupling.", "Within 0.3 eV of their bottom, the conduction bands have minima at the zone-boundary point k = (0.5, 0, −0.5) (one valley). Here k is in the reciprocal axes of the conventional cell. Valleys with a barrier of under 15 meV between them count as one."]}, "run_times": {"this_property": ["r²SCAN+SOC single point with band energies, 5 runs (12 atoms, 48 k-points): from 11 s (bands at 6 k-points) to 47 s (bands at 70 k-points) on 16 vCPUs (Intel Xeon), summing to 2.5 min.", "Gaussian-process model of a hybrid's correction to the bands, 3 runs: 1 to 2 s each on 4 vCPUs (AMD EPYC), summing to 4 s.", "HSE06+SOC single point with band energies, 2 runs (12 atoms, 24 k-points, light settings): 2.7 min (bands at 18 k-points) and 3.1 min (bands at 12 k-points) on 16 vCPUs (Intel Xeon).", "BoltzTraP2, band interpolation and Boltzmann transport (12 atoms, 7 bands, 226 irreducible k-points): 3 s on 4 vCPUs (AMD EPYC).", "BoltzTraP2, band interpolation and search for valleys (12 atoms, 7 bands, 226 irreducible k-points): 2 s on 4 vCPUs (AMD EPYC).", "Together these used 2.2 vCPU-hours."]}}